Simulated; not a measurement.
{"formula": "GeSCl", "space_group": "Cm", "property": "Bader charges", "method": {"name": "r²SCAN+rVV10, with Bader's analysis of the density", "program": "our DFT code", "known_error": "In our tests on over 100 crystals, our DFT code's and VASP's mean charges of an element differed by 0.01 e in the median, and by about 0.3 e at most, in perchlorates, where our DFT code's match a calculation with all the electrons."}, "notes": ["Sites are numbered by element in the order of the structure's list, and are given only where an element's atoms differ by 0.05 e or more.", "A Bader charge is not an oxidation state: in a salt it's usually smaller, and in an alloy it also counts how the atoms share the space.", "Our own script averages the atoms' charges, and gives any maximum of the density on a bond between two like atoms of a non-metal or metalloid to those atoms.", "The remaining notes are on the crystal's structure and ground state.", "The gap in r²SCAN+rVV10 is typically 20 to 30% too narrow, by our tests."], "structure": {"cell": {"a": 12.937, "b": 3.519, "c": 7.007, "beta": 95.69}, "sites": [["Ge", "2a", 0, 0, 0], ["Ge", "2a", 0.2806, 0, 0.788], ["S", "2a", 0.372, 0, 0.0734], ["S", "2a", 0.6733, 0, 0.7512], ["Cl", "2a", 0.0791, 0, 0.2943], ["Cl", "2a", 0.3871, 0, 0.5725]], "relaxed_in": "r²SCAN+rVV10", "starting_structure": "a calculated one from the Alexandria database"}, "values": {"mean_charges_e": {"Ge": 1.24, "S": -0.71, "Cl": -0.54}, "charges_of_unlike_sites_e": {"Ge1": 0.96, "Ge2": 1.52, "Cl1": -0.57, "Cl2": -0.5}, "mean_basin_volumes_Å3": {"Ge": 16.3, "S": 29.1, "Cl": 32.1}}, "ground_state": {"method": "r²SCAN+rVV10", "program": "our DFT code", "energy_above_hull_meV_per_atom": 48, "magnetic_order": "none"}, "notes_on_the_results": {"notes": ["The basins leave out 2% of the cell, where the density is under 0.001 electrons per bohr³."]}, "run_times": {"this_property": ["Our DFT code, r²SCAN+rVV10 single point with Bader charges (6 atoms, 270 k-points): 38 s on 4 vCPUs (Intel Xeon)."]}}